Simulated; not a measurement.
{"formula": "Ba2SrSnS4", "space_group": "Imma", "property": "Seebeck coefficient against doping and temperature", "of": {"carriers": "holes"}, "method": {"name": "Boltzmann equation at a constant relaxation time, on r²SCAN's bands with spin–orbit coupling and without rVV10", "program": "The DFT code and BoltzTraP2 26.3.1", "known_error": "In our only tests with gaps over 1 eV in r²SCAN, on three oxides and TiCoSb, whose gaps reach 2.2 eV, it fell short of all 14 measured coefficients, typically by a third."}, "notes": ["BoltzTraP2 interpolated the bands from 147 k-points that symmetry leaves distinct, and misses further points near the edges by about 1 meV.", "Each mass is that of one parabolic band with as many holes and the same conductivity or Seebeck coefficient.", "The values without an axis are for grains of all orientations side by side.", "While one sign of carrier conducts, the coefficient depends on how the relaxation time changes with energy, and not on its length. The second set of values has scattering in proportion to the density of states, which in doped crystals missed measurements by more, nearly always falling short, and sometimes had the wrong sign.", "The highest power factor is sought among the dopings of 10¹⁷ to 10²¹ per cm³ that give the coefficient the carriers' own sign, and leave the Fermi level within 0.5 eV of the gap.", "Doping only moves the Fermi level in the static crystal's bands, which is crude at 10²¹ per cm³. Phonon drag and polarons are left out, and whether the crystal can be so doped or so heated isn't calculated.", "The remaining notes are on the crystal's structure and ground state.", "The gap in r²SCAN+rVV10 is typically 20 to 30% too narrow, by our tests."], "values": {"net_doping_per_cm3": [1e+18, 1e+19, 1e+20, 1e+21], "seebeck_coefficient_microvolt_per_K": {"300 K": [622, 424, 238, 95], "600 K": [722, 524, 328, 142], "900 K": [757, 559, 361, 163]}, "seebeck_coefficient_with_scattering_by_density_of_states_microvolt_per_K": {"300 K": [517, 321, 146, 35], "600 K": [643, 446, 253, 99], "900 K": [719, 521, 326, 156]}, "seebeck_coefficient_by_axis_microvolt_per_K": {"a": {"300 K": [614, 418, 232, 91], "600 K": [717, 518, 322, 138], "900 K": [753, 555, 357, 160]}, "b": {"300 K": [634, 437, 248, 99], "600 K": [728, 530, 333, 145], "900 K": [760, 562, 363, 165]}, "c": {"300 K": [618, 421, 236, 95], "600 K": [722, 523, 327, 144], "900 K": [758, 560, 362, 166]}}, "conductivity_over_relaxation_time_1e18_per_ohm_m_s": {"300 K": [0.033, 0.33, 3.2, 25], "600 K": [0.024, 0.24, 2.4, 20], "900 K": [0.019, 0.19, 1.9, 16]}, "conductivity_over_relaxation_time_by_axis_1e18_per_ohm_m_s": {"a": {"300 K": [0.037, 0.37, 3.5, 26], "600 K": [0.026, 0.26, 2.6, 21], "900 K": [0.02, 0.2, 2.0, 17]}, "b": {"300 K": [0.029, 0.29, 2.9, 24], "600 K": [0.023, 0.23, 2.3, 20], "900 K": [0.019, 0.19, 1.8, 16]}, "c": {"300 K": [0.032, 0.32, 3.1, 24], "600 K": [0.023, 0.23, 2.3, 19], "900 K": [0.018, 0.18, 1.8, 16]}}, "fermi_level_below_the_valence_band_top_eV": {"300 K": [-0.11, -0.05, 0.01, 0.11], "600 K": [-0.3, -0.18, -0.06, 0.08], "900 K": [-0.51, -0.34, -0.15, 0.05]}, "conductivity_mass_in_electron_masses": {"300 K": [0.86, 0.86, 0.89, 1.1], "600 K": [1.2, 1.2, 1.2, 1.4], "900 K": [1.5, 1.5, 1.5, 1.7]}, "seebeck_mass_in_electron_masses": {"300 K": [2.7, 2.7, 2.9, 3.4], "600 K": [2.9, 2.9, 2.9, 2.8], "900 K": [2.6, 2.6, 2.5, 2.3]}, "highest_power_factor_over_relaxation_time_1e10_W_per_m_K2_s": {"300 K": 24, "600 K": 43, "900 K": 45}, "doping_at_that_power_factor_per_cm3": {"300 K": 5e+20, "600 K": 6e+20, "900 K": 7e+20}, "seebeck_coefficient_at_that_power_factor_microvolt_per_K": {"300 K": 130, "600 K": 178, "900 K": 190}, "gap_of_these_bands_eV": 1.88}, "structure": {"cell": {"a": 8.696, "b": 8.728, "c": 12.313}, "sites": [["Ba", "4a", 0, 0, 0], ["Ba", "4c", 0.25, 0.25, 0.25], ["Sr", "4d", 0.25, 0.25, 0.75], ["Sn", "4b", 0, 0, 0.5], ["S", "8h", 0, 0.0099, 0.7441], ["S", "8i", 0.2388, 0.25, 0.505]], "relaxed_in": "r²SCAN+rVV10", "starting_structure": "a calculated one from the Alexandria database"}, "ground_state": {"method": "r²SCAN+rVV10", "program": "dft", "energy_above_hull_meV_per_atom": 79, "magnetic_order": "none"}, "notes_on_the_results": {"notes": ["The bands have a gap of 1.88 eV, against a gap of 1.88 eV without spin–orbit coupling.", "Within 0.3 eV of their top, the valence bands have maxima at the zone-boundary point k = (0.5, 0, 0.5) (2 valleys), at the zone-boundary point k = (0, 0.5, 0.5) (2 valleys, 0.02 eV lower), at the zone-boundary point k = (0.5, 0, 0.5) (2 valleys, 0.02 eV lower) and at the zone-boundary point k = (0, 0.5, 0.5) (2 valleys, 0.07 eV lower). Here k is in the reciprocal axes of the conventional cell. Valleys with a barrier of under 15 meV between them count as one."]}, "run_times": {"this_property": ["r²SCAN single point, 2 runs (16 atoms): 10 s (3×3×3 k-mesh) and 25 s (108 k-points) on 4 vCPUs (AMD EPYC).", "r²SCAN single point with band energies, 2 runs (16 atoms, 3×3×3 k-mesh): 11 s (bands at 37 k-points) and 15 s (bands at 56 k-points) on 16 vCPUs (AMD EPYC).", "r²SCAN+SOC single point with band energies, 3 runs (16 atoms, 3×3×3 k-mesh): from 29 s (bands at 14 k-points) to 3.2 min (bands at 148 k-points) on 16 vCPUs (Intel Xeon), summing to 4.4 min.", "BoltzTraP2, band interpolation and Boltzmann transport (16 atoms, 10 bands, 147 irreducible k-points): 3 s on 4 vCPUs (AMD EPYC).", "BoltzTraP2, band interpolation and search for valleys (16 atoms, 10 bands, 147 irreducible k-points): 2 s on 4 vCPUs (AMD EPYC).", "Together these used 81 vCPU-minutes."]}}